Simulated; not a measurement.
{"material": "amorphous Zr₀.₇Zn₀.₃O₁.₇ on 4H-SiC", "family": "amorphous insulators on GaN and silicon carbide", "design": {"channel": "4H-SiC", "host": "Zr", "guest": "Zn", "share": 0.3, "nitrogen": 0}, "what": "one periodic stack of amorphous Zr₀.₇Zn₀.₃O₁.₇ and 4H-SiC(0001), with two interfaces", "formula": "Zn11Zr26C120H24O75Si120", "method": "Quenched from the melt with the learned potential PET-MAD, and partly relaxed in r²SCAN with the channel's inner planes held. The barriers use this stack's line-up, HSE06 edges for the channel, and dielectric-dependent PBE0 edges for the vibrating glass. The channel is two mirrored halves, whose backs are capped with hydrogen and face each other across a gap.", "check_against_measurements": {"summary": "Barriers for holes were compared with 18 photoemission values from three groups, mostly of simple oxides on GaN. A change of insulator within one group's values was 0.63 eV off, against 1.03 eV for predicting no change, but among the metal oxides alone it was hardly better than predicting no change. Barriers for electrons failed the same check (1.6 eV off, no better than no change), and oxynitrides, the interface's own dipole and the other properties are unchecked.", "properties": {"barrier for holes": {"bar": "missed, with an error in a change of 0.63 eV, where 0.5 was allowed and predicting no change gives 1.03", "least_change_taken_as_resolved": "0.65 eV"}}, "failed": {"barrier for electrons": "an error in a change of 1.63 eV, against a bar of 0.50 and 1.60 for predicting no change"}}, "known_limit": "Against 12 measured cases on GaN and SiC, ten of this method's conduction edges were within about 0.8 eV, as often high as low. MgO's was about 3 eV too low, and that of an oxide of Al and Ti 1.5 eV too high. So a change in the barrier for electrons between insulators was no better than predicting none.", "caveats": ["By our own rule, a cell is partly crystallised if its cations' strongest Bragg peak is over half a perfect crystal's. Glassy ones have 0.15 to 0.4 of it, and some lie between.", "The hybrid's gaps of these glasses can miss those of real films by about 2 eV either way. Silica's is 9.9 eV against a measured 8.9 (Afanas'ev and Stesmans, 2000), and MgO's barriers on GaN are 2.3 eV for holes and 0.1 for electrons, against a measured 1.2 and 2.8 (Supardan and colleagues, 2019)."], "quench_ps": 13.8, "partly_crystallised": false, "strongest_bragg_peak_of_the_cations": 0.26, "barriers_ev": {"electrons": 0.153, "holes": 2.198}, "r2scan_gap_at_one_k_point_ev": 2.253, "largest_force_left_ev_angstrom": 0.117, "structure_from_learned_potential": {"lattice_angstrom": [[9.228, 5.328, 0.0], [-9.228, 5.328, 0.0], [0.0, 0.0, 44.318]], "sites_fractional": [["Si", 0.9978, 0.5045, 0.6177], ["Si", 0.1674, 0.8386, 0.6166], ["Si", 0.9983, 0.0026, 0.6211], ["Si", 0.1655, 0.3358, 0.6196], ["Si", 0.3315, 0.6702, 0.6179], ["Si", 0.3336, 0.1698, 0.6173], ["Si", 0.5003, 0.5029, 0.6168], ["Si", 0.6621, 0.8321, 0.6186], ["Si", 0.5023, 0.0063, 0.6194], ["Si", 0.6636, 0.3358, 0.6193], ["Si", 0.8315, 0.6691, 0.6188], ["Si", 0.8313, 0.171, 0.6195], ["C", 0.166, 0.6699, 0.6034], ["C", 0.3356, 0.004, 0.6038], ["C", 0.1644, 0.168, 0.6052], ["C", 0.3316, 0.5026, 0.6045], ["C", 0.4985, 0.8371, 0.6047], ["C", 0.4995, 0.3358, 0.6036], ["C", 0.6663, 0.6695, 0.6036], ["C", 0.8317, 0.0023, 0.6059], ["C", 0.6669, 0.171, 0.6046], ["C", 0.8298, 0.5015, 0.6045], ["C", 0.9986, 0.8372, 0.6049], ["C", 0.9988, 0.3357, 0.6051], ["Si", 0.1667, 0.6671, 0.5612], ["Si", 0.3341, 0.0007, 0.5614], ["Si", 0.1657, 0.1665, 0.5621], ["Si", 0.3326, 0.5002, 0.5617], ["Si", 0.4997, 0.8342, 0.5618], ["Si", 0.5002, 0.3336, 0.5613], ["Si", 0.6668, 0.6673, 0.5614], ["Si", 0.8333, 0.0005, 0.5624], ["Si", 0.6667, 0.1674, 0.5619], ["Si", 0.8323, 0.5, 0.5618], ["Si", 0.9994, 0.8343, 0.562], ["Si", 0.9996, 0.3333, 0.562], ["C", 0.1667, 0.5, 0.5475], ["C", 0.3333, 0.8333, 0.5475], ["C", 0.1667, 1.0, 0.5475], ["C", 0.3333, 0.3333, 0.5475], ["C", 0.5, 0.6667, 0.5475], ["C", 0.5, 0.1667, 0.5475], ["C", 0.6667, 0.5, 0.5475], ["C", 0.8333, 0.8333, 0.5475], ["C", 0.6667, 1.0, 0.5475], ["C", 0.8333, 0.3333, 0.5475], ["C", 0.0, 0.6667, 0.5475], ["C", 0.0, 0.1667, 0.5475], ["Si", 0.1667, 0.5, 0.5047], ["Si", 0.3333, 0.8333, 0.5047], ["Si", 0.1667, 1.0, 0.5047], ["Si", 0.3333, 0.3333, 0.5047], ["Si", 0.5, 0.6667, 0.5047], ["Si", 0.5, 0.1667, 0.5047], ["Si", 0.6667, 0.5, 0.5047], ["Si", 0.8333, 0.8333, 0.5047], ["Si", 0.6667, 1.0, 0.5047], ["Si", 0.8333, 0.3333, 0.5047], ["Si", 0.0, 0.6667, 0.5047], ["Si", 0.0, 0.1667, 0.5047], ["C", 0.1667, 0.6667, 0.4905], ["C", 0.3333, 0.0, 0.4905], ["C", 0.1667, 0.1667, 0.4905], ["C", 0.3333, 0.5, 0.4905], ["C", 0.5, 0.8333, 0.4905], ["C", 0.5, 0.3333, 0.4905], ["C", 0.6667, 0.6667, 0.4905], ["C", 0.8333, 0.0, 0.4905], ["C", 0.6667, 0.1667, 0.4905], ["C", 0.8333, 0.5, 0.4905], ["C", 0.0, 0.8333, 0.4905], ["C", 0.0, 0.3333, 0.4905], ["Si", 0.1667, 0.6667, 0.4479], ["Si", 0.3333, 0.0, 0.4479], ["Si", 0.1667, 0.1667, 0.4479], ["Si", 0.3333, 0.5, 0.4479], ["Si", 0.5, 0.8333, 0.4479], ["Si", 0.5, 0.3333, 0.4479], ["Si", 0.6667, 0.6667, 0.4479], ["Si", 0.8333, 0.0, 0.4479], ["Si", 0.6667, 0.1667, 0.4479], ["Si", 0.8333, 0.5, 0.4479], ["Si", 0.0, 0.8333, 0.4479], ["Si", 0.0, 0.3333, 0.4479], ["C", 1.0, 0.5, 0.4338], ["C", 0.1667, 0.8333, 0.4338], ["C", 0.0, 0.0, 0.4338], ["C", 0.1667, 0.3333, 0.4338], ["C", 0.3333, 0.6667, 0.4338], ["C", 0.3333, 0.1667, 0.4338], ["C", 0.5, 0.5, 0.4338], ["C", 0.6667, 0.8333, 0.4338], ["C", 0.5, 1.0, 0.4338], ["C", 0.6667, 0.3333, 0.4338], ["C", 0.8333, 0.6667, 0.4338], ["C", 0.8333, 0.1667, 0.4338], ["Si", 1.0, 0.5, 0.3911], ["Si", 0.1667, 0.8333, 0.3911], ["Si", 0.0, 0.0, 0.3911], ["Si", 0.1667, 0.3333, 0.3911], ["Si", 0.3333, 0.6667, 0.3911], ["Si", 0.3333, 0.1667, 0.3911], ["Si", 0.5, 0.5, 0.3911], ["Si", 0.6667, 0.8333, 0.3911], ["Si", 0.5, 1.0, 0.3911], ["Si", 0.6667, 0.3333, 0.3911], ["Si", 0.8333, 0.6667, 0.3911], ["Si", 0.8333, 0.1667, 0.3911], ["C", 0.1667, 0.6667, 0.3769], ["C", 0.3333, 0.0, 0.3769], ["C", 0.1667, 0.1667, 0.3769], ["C", 0.3333, 0.5, 0.3769], ["C", 0.5, 0.8333, 0.3769], ["C", 0.5, 0.3333, 0.3769], ["C", 0.6667, 0.6667, 0.3769], ["C", 0.8333, 0.0, 0.3769], ["C", 0.6667, 0.1667, 0.3769], ["C", 0.8333, 0.5, 0.3769], ["C", 0.0, 0.8333, 0.3769], ["C", 0.0, 0.3333, 0.3769], ["H", 0.1667, 0.6667, 0.3527], ["H", 0.3333, 0.0, 0.3527], ["H", 0.1667, 0.1667, 0.3527], ["H", 0.3333, 0.5, 0.3527], ["H", 0.5, 0.8333, 0.3527], ["H", 0.5, 0.3333, 0.3527], ["H", 0.6667, 0.6667, 0.3527], ["H", 0.8333, 0.0, 0.3527], ["H", 0.6667, 0.1667, 0.3527], ["H", 0.8333, 0.5, 0.3527], ["H", 0.0, 0.8333, 0.3527], ["H", 0.0, 0.3333, 0.3527], ["Si", 0.001, 0.5025, 0.9992], ["Si", 0.1677, 0.8423, 0.998], ["Si", 0.0035, 0.0038, 0.0008], ["Si", 0.169, 0.3369, 0.9996], ["Si", 0.3345, 0.6698, 0.9991], ["Si", 0.3377, 0.1703, 0.0018], ["Si", 0.4998, 0.501, 0.0008], ["Si", 0.671, 0.8381, 0.9996], ["Si", 0.5014, 0.0019, 0.9994], ["Si", 0.6702, 0.3389, 0.0009], ["Si", 0.8358, 0.6707, 0.9972], ["Si", 0.8353, 0.1695, 0.9992], ["C", 0.1674, 0.6718, 0.0125], ["C", 0.3361, 0.0023, 0.0143], ["C", 0.1697, 0.1702, 0.0144], ["C", 0.3345, 0.5032, 0.0143], ["C", 0.5027, 0.8359, 0.0133], ["C", 0.503, 0.3367, 0.0151], ["C", 0.6684, 0.6696, 0.0132], ["C", 0.8357, 0.0041, 0.0139], ["C", 0.6686, 0.1693, 0.0135], ["C", 0.8365, 0.5052, 0.0137], ["C", 0.9999, 0.8354, 0.0137], ["C", 0.0007, 0.3354, 0.0138], ["Si", 0.1665, 0.6677, 0.0559], ["Si", 0.3336, 0.9998, 0.0567], ["Si", 0.1671, 0.1673, 0.0569], ["Si", 0.3334, 0.5007, 0.0567], ["Si", 0.5003, 0.8334, 0.0563], ["Si", 0.5006, 0.334, 0.0573], ["Si", 0.6673, 0.6674, 0.0563], ["Si", 0.8336, 0.0007, 0.0567], ["Si", 0.6671, 0.167, 0.0565], ["Si", 0.8343, 0.5015, 0.0564], ["Si", 0.9997, 0.833, 0.0563], ["Si", 0.9999, 0.3336, 0.0565], ["C", 0.1667, 0.5, 0.0709], ["C", 0.3333, 0.8333, 0.0709], ["C", 0.1667, 1.0, 0.0709], ["C", 0.3333, 0.3333, 0.0709], ["C", 0.5, 0.6667, 0.0709], ["C", 0.5, 0.1667, 0.0709], ["C", 0.6667, 0.5, 0.0709], ["C", 0.8333, 0.8333, 0.0709], ["C", 0.6667, 1.0, 0.0709], ["C", 0.8333, 0.3333, 0.0709], ["C", 0.0, 0.6667, 0.0709], ["C", 0.0, 0.1667, 0.0709], ["Si", 0.1667, 0.5, 0.1136], ["Si", 0.3333, 0.8333, 0.1136], ["Si", 0.1667, 1.0, 0.1136], ["Si", 0.3333, 0.3333, 0.1136], ["Si", 0.5, 0.6667, 0.1136], ["Si", 0.5, 0.1667, 0.1136], ["Si", 0.6667, 0.5, 0.1136], ["Si", 0.8333, 0.8333, 0.1136], ["Si", 0.6667, 1.0, 0.1136], ["Si", 0.8333, 0.3333, 0.1136], ["Si", 0.0, 0.6667, 0.1136], ["Si", 0.0, 0.1667, 0.1136], ["C", 0.1667, 0.6667, 0.1279], ["C", 0.3333, 0.0, 0.1279], ["C", 0.1667, 0.1667, 0.1279], ["C", 0.3333, 0.5, 0.1279], ["C", 0.5, 0.8333, 0.1279], ["C", 0.5, 0.3333, 0.1279], ["C", 0.6667, 0.6667, 0.1279], ["C", 0.8333, 0.0, 0.1279], ["C", 0.6667, 0.1667, 0.1279], ["C", 0.8333, 0.5, 0.1279], ["C", 0.0, 0.8333, 0.1279], ["C", 0.0, 0.3333, 0.1279], ["Si", 0.1667, 0.6667, 0.1705], ["Si", 0.3333, 0.0, 0.1705], ["Si", 0.1667, 0.1667, 0.1705], ["Si", 0.3333, 0.5, 0.1705], ["Si", 0.5, 0.8333, 0.1705], ["Si", 0.5, 0.3333, 0.1705], ["Si", 0.6667, 0.6667, 0.1705], ["Si", 0.8333, 0.0, 0.1705], ["Si", 0.6667, 0.1667, 0.1705], ["Si", 0.8333, 0.5, 0.1705], ["Si", 0.0, 0.8333, 0.1705], ["Si", 0.0, 0.3333, 0.1705], ["C", 1.0, 0.5, 0.1845], ["C", 0.1667, 0.8333, 0.1845], ["C", 0.0, 0.0, 0.1845], ["C", 0.1667, 0.3333, 0.1845], ["C", 0.3333, 0.6667, 0.1845], ["C", 0.3333, 0.1667, 0.1845], ["C", 0.5, 0.5, 0.1845], ["C", 0.6667, 0.8333, 0.1845], ["C", 0.5, 1.0, 0.1845], ["C", 0.6667, 0.3333, 0.1845], ["C", 0.8333, 0.6667, 0.1845], ["C", 0.8333, 0.1667, 0.1845], ["Si", 1.0, 0.5, 0.2273], ["Si", 0.1667, 0.8333, 0.2273], ["Si", 0.0, 0.0, 0.2273], ["Si", 0.1667, 0.3333, 0.2273], ["Si", 0.3333, 0.6667, 0.2273], ["Si", 0.3333, 0.1667, 0.2273], ["Si", 0.5, 0.5, 0.2273], ["Si", 0.6667, 0.8333, 0.2273], ["Si", 0.5, 1.0, 0.2273], ["Si", 0.6667, 0.3333, 0.2273], ["Si", 0.8333, 0.6667, 0.2273], ["Si", 0.8333, 0.1667, 0.2273], ["C", 0.1667, 0.6667, 0.2415], ["C", 0.3333, 0.0, 0.2415], ["C", 0.1667, 0.1667, 0.2415], ["C", 0.3333, 0.5, 0.2415], ["C", 0.5, 0.8333, 0.2415], ["C", 0.5, 0.3333, 0.2415], ["C", 0.6667, 0.6667, 0.2415], ["C", 0.8333, 0.0, 0.2415], ["C", 0.6667, 0.1667, 0.2415], ["C", 0.8333, 0.5, 0.2415], ["C", 0.0, 0.8333, 0.2415], ["C", 0.0, 0.3333, 0.2415], ["H", 0.1667, 0.6667, 0.2656], ["H", 0.3333, 0.0, 0.2656], ["H", 0.1667, 0.1667, 0.2656], ["H", 0.3333, 0.5, 0.2656], ["H", 0.5, 0.8333, 0.2656], ["H", 0.5, 0.3333, 0.2656], ["H", 0.6667, 0.6667, 0.2656], ["H", 0.8333, 0.0, 0.2656], ["H", 0.6667, 0.1667, 0.2656], ["H", 0.8333, 0.5, 0.2656], ["H", 0.0, 0.8333, 0.2656], ["H", 0.0, 0.3333, 0.2656], ["O", 0.0873, 0.5983, 0.7691], ["O", 0.8507, 0.0235, 0.7784], ["Zn", 0.3387, 0.0074, 0.6772], ["Zr", 0.6793, 0.1932, 0.6887], ["O", 0.8147, 0.8589, 0.7109], ["Zn", 0.4527, 0.8968, 0.7291], ["O", 0.5008, 0.4914, 0.9637], ["Zr", 0.3313, 0.1386, 0.7487], ["O", 0.3587, 0.5993, 0.7886], ["O", 0.0049, 0.3438, 0.9126], ["O", 0.0983, 0.9755, 0.7396], ["Zr", 0.1585, 0.3436, 0.7015], ["O", 0.3286, 0.972, 0.8337], ["O", 0.8195, 0.1707, 0.6573], ["O", 0.4565, 0.3734, 0.7509], ["O", 0.9938, 0.4879, 0.9618], ["O", 0.9859, 0.0033, 0.6584], ["O", 0.5028, 0.5024, 0.6535], ["O", 0.2888, 0.9412, 0.7715], ["Zr", 0.8258, 0.6474, 0.8925], ["O", 0.006, 0.2951, 0.796], ["O", 0.6745, 0.3447, 0.9638], ["O", 0.1739, 0.6255, 0.896], ["O", 0.6432, 0.4858, 0.7083], ["O", 0.6982, 0.4841, 0.7932], ["Zn", 0.1856, 0.9804, 0.8081], ["O", 0.0416, 0.8106, 0.8714], ["Zr", 0.7019, 0.8983, 0.7465], ["Zr", 0.8255, 0.1302, 0.8222], ["Zr", 0.027, 0.4435, 0.8696], ["O", 0.7068, 0.0219, 0.9059], ["O", 0.0345, 0.0511, 0.9077], ["O", 0.8274, 0.6707, 0.6554], ["Zn", 0.0561, 0.0234, 0.6996], ["O", 0.4944, 0.7348, 0.7227], ["O", 0.2809, 0.862, 0.7117], ["O", 0.7739, 0.8142, 0.9028], ["Zr", 0.662, 0.4, 0.7506], ["Zr", 0.0562, 0.1799, 0.7656], ["O", 0.5248, 0.1919, 0.7704], ["O", 0.989, 0.1613, 0.7204], ["O", 0.0096, 0.0158, 0.9636], ["Zr", 0.6415, 0.8625, 0.8671], ["O", 0.1995, 0.3846, 0.7504], ["Zn", 0.9844, 0.6789, 0.8306], ["Zn", 0.6558, 0.6651, 0.9435], ["O", 0.3269, 0.6739, 0.6556], ["O", 0.3008, 0.9574, 0.9077], ["Zr", 0.8335, 0.3418, 0.9331], ["Zr", 0.2511, 0.8145, 0.8712], ["Zr", 0.4921, 0.0243, 0.8016], ["Zr", 0.6806, 0.397, 0.8328], ["Zr", 0.1654, 0.5197, 0.8036], ["O", 0.8523, 0.6265, 0.747], ["Zr", 0.1925, 0.0398, 0.9331], ["Zr", 0.4558, 0.3433, 0.6854], ["Zn", 0.9761, 0.4593, 0.7394], ["O", 0.832, 0.1654, 0.9611], ["Zr", 0.3888, 0.459, 0.866], ["O", 0.1786, 0.8462, 0.6535], ["Zn", 0.4863, 0.6699, 0.679], ["O", 0.1636, 0.3338, 0.6564], ["O", 0.5109, 0.0227, 0.6567], ["O", 0.6753, 0.2095, 0.8176], ["O", 0.8445, 0.9629, 0.8444], ["O", 0.7873, 0.3321, 0.7257], ["O", 0.1736, 0.6684, 0.8347], ["O", 0.689, 0.8487, 0.9619], ["O", 0.3335, 0.2223, 0.9085], ["O", 0.8299, 0.6723, 0.9604], ["O", 0.4563, 0.8642, 0.8825], ["Zn", 0.7965, 0.9864, 0.6776], ["O", 0.6494, 0.821, 0.6555], ["O", 0.3463, 0.179, 0.9646], ["O", 0.003, 0.8034, 0.7963], ["O", 0.871, 0.4852, 0.8986], ["O", 0.1716, 0.3457, 0.9632], ["O", 0.3798, 0.4799, 0.703], ["O", 0.0188, 0.7144, 0.7053], ["O", 0.2022, 0.4357, 0.8461], ["O", 0.6674, 0.0203, 0.7103], ["O", 0.5516, 0.9372, 0.7676], ["O", 0.6094, 0.9549, 0.8289], ["Zr", 0.1567, 0.6733, 0.6803], ["O", 0.2577, 0.2032, 0.7081], ["Zr", 0.8175, 0.6772, 0.6998], ["Zr", 0.8536, 0.0049, 0.9323], ["O", 0.6515, 0.328, 0.6568], ["O", 0.6123, 0.2269, 0.9135], ["O", 0.4935, 0.1831, 0.7086], ["O", 0.6427, 0.7025, 0.7654], ["O", 0.3416, 0.4859, 0.9075], ["Zr", 0.5031, 0.3371, 0.9326], ["Zn", 0.9813, 0.9579, 0.8697], ["Zn", 0.7982, 0.6986, 0.7853], ["O", 0.9019, 0.2326, 0.8588], ["O", 0.0048, 0.5224, 0.6541], ["O", 0.5288, 0.6587, 0.8564], ["O", 0.4899, 0.3578, 0.848], ["O", 0.1696, 0.8759, 0.9622], ["O", 0.1183, 0.508, 0.7082], ["Zr", 0.4264, 0.5521, 0.7504], ["O", 0.7769, 0.6113, 0.8505], ["O", 0.9092, 0.4685, 0.8357], ["O", 0.2123, 0.1529, 0.7857], ["Zr", 0.5125, 0.0126, 0.9185], ["Zr", 0.2033, 0.5042, 0.9334], ["Zr", 0.0898, 0.7842, 0.7505], ["O", 0.5025, 0.9987, 0.9625], ["O", 0.3419, 0.1723, 0.6543], ["O", 0.3289, 0.6642, 0.9624], ["O", 0.6224, 0.5195, 0.9081]]}, "structure_after_r2scan": {"lattice_angstrom": [[9.228, 5.328, 0.0], [-9.228, 5.328, 0.0], [0.0, 0.0, 44.318]], "sites_fractional": [["Si", 0.9978, 0.5011, 0.6178], ["Si", 0.1664, 0.8345, 0.6169], ["Si", 0.9979, 0.9992, 0.6209], ["Si", 0.1657, 0.3324, 0.6193], ["Si", 0.332, 0.6668, 0.6177], ["Si", 0.333, 0.1659, 0.6172], ["Si", 0.5003, 0.4991, 0.617], ["Si", 0.6617, 0.8285, 0.6186], ["Si", 0.5019, 0.0023, 0.6191], ["Si", 0.6636, 0.3321, 0.6193], ["Si", 0.8316, 0.6659, 0.6188], ["Si", 0.8313, 0.1672, 0.6193], ["C", 0.1658, 0.6667, 0.6036], ["C", 0.3345, 0.0003, 0.6039], ["C", 0.1643, 0.1649, 0.6051], ["C", 0.3322, 0.4996, 0.6045], ["C", 0.4986, 0.834, 0.6045], ["C", 0.4993, 0.3324, 0.6037], ["C", 0.6662, 0.6662, 0.6038], ["C", 0.8313, 0.999, 0.6059], ["C", 0.6668, 0.1678, 0.6045], ["C", 0.83, 0.4987, 0.6047], ["C", 0.9985, 0.8341, 0.605], ["C", 0.9988, 0.3329, 0.6052], ["Si", 0.1666, 0.6666, 0.5613], ["Si", 0.3339, 0.0, 0.5614], ["Si", 0.1657, 0.1659, 0.562], ["Si", 0.3328, 0.4997, 0.5617], ["Si", 0.4997, 0.8337, 0.5617], ["Si", 0.5002, 0.3331, 0.5614], ["Si", 0.6668, 0.6666, 0.5615], ["Si", 0.8331, 0.9998, 0.5624], ["Si", 0.6668, 0.1669, 0.5618], ["Si", 0.8322, 0.4994, 0.5619], ["Si", 0.9994, 0.8337, 0.562], ["Si", 0.9995, 0.3329, 0.562], ["C", 0.1667, 0.5, 0.5475], ["C", 0.3333, 0.8333, 0.5475], ["C", 0.1667, 1.0, 0.5475], ["C", 0.3333, 0.3333, 0.5475], ["C", 0.5, 0.6667, 0.5475], ["C", 0.5, 0.1667, 0.5475], ["C", 0.6667, 0.5, 0.5475], ["C", 0.8333, 0.8333, 0.5475], ["C", 0.6667, 1.0, 0.5475], ["C", 0.8333, 0.3333, 0.5475], ["C", 0.0, 0.6667, 0.5475], ["C", 0.0, 0.1667, 0.5475], ["Si", 0.1667, 0.5, 0.5047], ["Si", 0.3333, 0.8333, 0.5047], ["Si", 0.1667, 1.0, 0.5047], ["Si", 0.3333, 0.3333, 0.5047], ["Si", 0.5, 0.6667, 0.5047], ["Si", 0.5, 0.1667, 0.5047], ["Si", 0.6667, 0.5, 0.5047], ["Si", 0.8333, 0.8333, 0.5047], ["Si", 0.6667, 1.0, 0.5047], ["Si", 0.8333, 0.3333, 0.5047], ["Si", 0.0, 0.6667, 0.5047], ["Si", 0.0, 0.1667, 0.5047], ["C", 0.1667, 0.6667, 0.4905], ["C", 0.3333, 0.0, 0.4905], ["C", 0.1667, 0.1667, 0.4905], ["C", 0.3333, 0.5, 0.4905], ["C", 0.5, 0.8333, 0.4905], ["C", 0.5, 0.3333, 0.4905], ["C", 0.6667, 0.6667, 0.4905], ["C", 0.8333, 0.0, 0.4905], ["C", 0.6667, 0.1667, 0.4905], ["C", 0.8333, 0.5, 0.4905], ["C", 0.0, 0.8333, 0.4905], ["C", 0.0, 0.3333, 0.4905], ["Si", 0.1667, 0.6667, 0.4479], ["Si", 0.3333, 0.0, 0.4479], ["Si", 0.1667, 0.1667, 0.4479], ["Si", 0.3333, 0.5, 0.4479], ["Si", 0.5, 0.8333, 0.4479], ["Si", 0.5, 0.3333, 0.4479], ["Si", 0.6667, 0.6667, 0.4479], ["Si", 0.8333, 0.0, 0.4479], ["Si", 0.6667, 0.1667, 0.4479], ["Si", 0.8333, 0.5, 0.4479], ["Si", 0.0, 0.8333, 0.4479], ["Si", 0.0, 0.3333, 0.4479], ["C", 1.0, 0.5, 0.4338], ["C", 0.1667, 0.8333, 0.4338], ["C", 0.0, 0.0, 0.4338], ["C", 0.1667, 0.3333, 0.4338], ["C", 0.3333, 0.6667, 0.4338], ["C", 0.3333, 0.1667, 0.4338], ["C", 0.5, 0.5, 0.4338], ["C", 0.6667, 0.8333, 0.4338], ["C", 0.5, 1.0, 0.4338], ["C", 0.6667, 0.3333, 0.4338], ["C", 0.8333, 0.6667, 0.4338], ["C", 0.8333, 0.1667, 0.4338], ["Si", 1.0, 0.5, 0.3911], ["Si", 0.1667, 0.8333, 0.3911], ["Si", 0.0, 0.0, 0.3911], ["Si", 0.1667, 0.3333, 0.3911], ["Si", 0.3333, 0.6667, 0.3911], ["Si", 0.3333, 0.1667, 0.3911], ["Si", 0.5, 0.5, 0.3911], ["Si", 0.6667, 0.8333, 0.3911], ["Si", 0.5, 1.0, 0.3911], ["Si", 0.6667, 0.3333, 0.3911], ["Si", 0.8333, 0.6667, 0.3911], ["Si", 0.8333, 0.1667, 0.3911], ["C", 0.1667, 0.6667, 0.3769], ["C", 0.3333, 0.0, 0.3769], ["C", 0.1667, 0.1667, 0.3769], ["C", 0.3333, 0.5, 0.3769], ["C", 0.5, 0.8333, 0.3769], ["C", 0.5, 0.3333, 0.3769], ["C", 0.6667, 0.6667, 0.3769], ["C", 0.8333, 0.0, 0.3769], ["C", 0.6667, 0.1667, 0.3769], ["C", 0.8333, 0.5, 0.3769], ["C", 0.0, 0.8333, 0.3769], ["C", 0.0, 0.3333, 0.3769], ["H", 0.1667, 0.6667, 0.3527], ["H", 0.3333, 0.0, 0.3527], ["H", 0.1667, 0.1667, 0.3527], ["H", 0.3333, 0.5, 0.3527], ["H", 0.5, 0.8333, 0.3527], ["H", 0.5, 0.3333, 0.3527], ["H", 0.6667, 0.6667, 0.3527], ["H", 0.8333, 0.0, 0.3527], ["H", 0.6667, 0.1667, 0.3527], ["H", 0.8333, 0.5, 0.3527], ["H", 0.0, 0.8333, 0.3527], ["H", 0.0, 0.3333, 0.3527], ["Si", 1.0, 0.4997, 0.9994], ["Si", 0.1667, 0.8393, 0.9983], ["Si", 0.0028, 0.0016, 0.0009], ["Si", 0.1682, 0.3343, 0.0001], ["Si", 0.3336, 0.6671, 0.999], ["Si", 0.3363, 0.1675, 0.0021], ["Si", 0.4993, 0.4985, 0.0007], ["Si", 0.6699, 0.835, 0.9996], ["Si", 0.5001, 0.9993, 0.9997], ["Si", 0.6693, 0.3361, 0.0012], ["Si", 0.8346, 0.6678, 0.9974], ["Si", 0.8341, 0.1663, 0.9996], ["C", 0.1667, 0.6694, 0.0123], ["C", 0.3351, 0.0001, 0.0144], ["C", 0.1689, 0.168, 0.0145], ["C", 0.3342, 0.5012, 0.0143], ["C", 0.5017, 0.8334, 0.0132], ["C", 0.502, 0.3342, 0.015], ["C", 0.6675, 0.6672, 0.0133], ["C", 0.8349, 0.0014, 0.0139], ["C", 0.6677, 0.1669, 0.0136], ["C", 0.8359, 0.5028, 0.0137], ["C", 0.9991, 0.8333, 0.0137], ["C", 0.9999, 0.333, 0.0138], ["Si", 0.1663, 0.6672, 0.0559], ["Si", 0.3334, 0.9995, 0.0568], ["Si", 0.1669, 0.1669, 0.057], ["Si", 0.3335, 0.5004, 0.0567], ["Si", 0.5001, 0.8329, 0.0563], ["Si", 0.5004, 0.3335, 0.0573], ["Si", 0.667, 0.6669, 0.0563], ["Si", 0.8334, 0.0002, 0.0567], ["Si", 0.6669, 0.1665, 0.0566], ["Si", 0.8342, 0.5011, 0.0565], ["Si", 0.9995, 0.8326, 0.0563], ["Si", 0.9996, 0.3331, 0.0565], ["C", 0.1667, 0.5, 0.0709], ["C", 0.3333, 0.8333, 0.0709], ["C", 0.1667, 1.0, 0.0709], ["C", 0.3333, 0.3333, 0.0709], ["C", 0.5, 0.6667, 0.0709], ["C", 0.5, 0.1667, 0.0709], ["C", 0.6667, 0.5, 0.0709], ["C", 0.8333, 0.8333, 0.0709], ["C", 0.6667, 1.0, 0.0709], ["C", 0.8333, 0.3333, 0.0709], ["C", 0.0, 0.6667, 0.0709], ["C", 0.0, 0.1667, 0.0709], ["Si", 0.1667, 0.5, 0.1136], ["Si", 0.3333, 0.8333, 0.1136], ["Si", 0.1667, 1.0, 0.1136], ["Si", 0.3333, 0.3333, 0.1136], ["Si", 0.5, 0.6667, 0.1136], ["Si", 0.5, 0.1667, 0.1136], ["Si", 0.6667, 0.5, 0.1136], ["Si", 0.8333, 0.8333, 0.1136], ["Si", 0.6667, 1.0, 0.1136], ["Si", 0.8333, 0.3333, 0.1136], ["Si", 0.0, 0.6667, 0.1136], ["Si", 0.0, 0.1667, 0.1136], ["C", 0.1667, 0.6667, 0.1279], ["C", 0.3333, 0.0, 0.1279], ["C", 0.1667, 0.1667, 0.1279], ["C", 0.3333, 0.5, 0.1279], ["C", 0.5, 0.8333, 0.1279], ["C", 0.5, 0.3333, 0.1279], ["C", 0.6667, 0.6667, 0.1279], ["C", 0.8333, 0.0, 0.1279], ["C", 0.6667, 0.1667, 0.1279], ["C", 0.8333, 0.5, 0.1279], ["C", 0.0, 0.8333, 0.1279], ["C", 0.0, 0.3333, 0.1279], ["Si", 0.1667, 0.6667, 0.1705], ["Si", 0.3333, 0.0, 0.1705], ["Si", 0.1667, 0.1667, 0.1705], ["Si", 0.3333, 0.5, 0.1705], ["Si", 0.5, 0.8333, 0.1705], ["Si", 0.5, 0.3333, 0.1705], ["Si", 0.6667, 0.6667, 0.1705], ["Si", 0.8333, 0.0, 0.1705], ["Si", 0.6667, 0.1667, 0.1705], ["Si", 0.8333, 0.5, 0.1705], ["Si", 0.0, 0.8333, 0.1705], ["Si", 0.0, 0.3333, 0.1705], ["C", 1.0, 0.5, 0.1845], ["C", 0.1667, 0.8333, 0.1845], ["C", 0.0, 0.0, 0.1845], ["C", 0.1667, 0.3333, 0.1845], ["C", 0.3333, 0.6667, 0.1845], ["C", 0.3333, 0.1667, 0.1845], ["C", 0.5, 0.5, 0.1845], ["C", 0.6667, 0.8333, 0.1845], ["C", 0.5, 1.0, 0.1845], ["C", 0.6667, 0.3333, 0.1845], ["C", 0.8333, 0.6667, 0.1845], ["C", 0.8333, 0.1667, 0.1845], ["Si", 1.0, 0.5, 0.2273], ["Si", 0.1667, 0.8333, 0.2273], ["Si", 0.0, 0.0, 0.2273], ["Si", 0.1667, 0.3333, 0.2273], ["Si", 0.3333, 0.6667, 0.2273], ["Si", 0.3333, 0.1667, 0.2273], ["Si", 0.5, 0.5, 0.2273], ["Si", 0.6667, 0.8333, 0.2273], ["Si", 0.5, 1.0, 0.2273], ["Si", 0.6667, 0.3333, 0.2273], ["Si", 0.8333, 0.6667, 0.2273], ["Si", 0.8333, 0.1667, 0.2273], ["C", 0.1667, 0.6667, 0.2415], ["C", 0.3333, 0.0, 0.2415], ["C", 0.1667, 0.1667, 0.2415], ["C", 0.3333, 0.5, 0.2415], ["C", 0.5, 0.8333, 0.2415], ["C", 0.5, 0.3333, 0.2415], ["C", 0.6667, 0.6667, 0.2415], ["C", 0.8333, 0.0, 0.2415], ["C", 0.6667, 0.1667, 0.2415], ["C", 0.8333, 0.5, 0.2415], ["C", 0.0, 0.8333, 0.2415], ["C", 0.0, 0.3333, 0.2415], ["H", 0.1667, 0.6667, 0.2656], ["H", 0.3333, 0.0, 0.2656], ["H", 0.1667, 0.1667, 0.2656], ["H", 0.3333, 0.5, 0.2656], ["H", 0.5, 0.8333, 0.2656], ["H", 0.5, 0.3333, 0.2656], ["H", 0.6667, 0.6667, 0.2656], ["H", 0.8333, 0.0, 0.2656], ["H", 0.6667, 0.1667, 0.2656], ["H", 0.8333, 0.5, 0.2656], ["H", 0.0, 0.8333, 0.2656], ["H", 0.0, 0.3333, 0.2656], ["O", 0.0868, 0.583, 0.7694], ["O", 0.8478, 0.0073, 0.7779], ["Zn", 0.3364, 0.9987, 0.6767], ["Zr", 0.6779, 0.1819, 0.6878], ["O", 0.8134, 0.8435, 0.7108], ["Zn", 0.4548, 0.8851, 0.7276], ["O", 0.5013, 0.4875, 0.9636], ["Zr", 0.3288, 0.1213, 0.7481], ["O", 0.3546, 0.5783, 0.7892], ["O", 0.9993, 0.3312, 0.9131], ["O", 0.0945, 0.9593, 0.7392], ["Zr", 0.1557, 0.3302, 0.701], ["O", 0.324, 0.953, 0.8332], ["O", 0.8198, 0.1643, 0.6572], ["O", 0.453, 0.357, 0.7506], ["O", 0.992, 0.4823, 0.9619], ["O", 0.9853, 0.9987, 0.6584], ["O", 0.503, 0.4955, 0.6539], ["O", 0.284, 0.9235, 0.7716], ["Zr", 0.8205, 0.6327, 0.8916], ["O", 0.0054, 0.2758, 0.7965], ["O", 0.673, 0.34, 0.964], ["O", 0.1676, 0.6119, 0.896], ["O", 0.6428, 0.4742, 0.7084], ["O", 0.6928, 0.4624, 0.7929], ["Zn", 0.1834, 0.9652, 0.8078], ["O", 0.0351, 0.7942, 0.8716], ["Zr", 0.6991, 0.8816, 0.7462], ["Zr", 0.8216, 0.112, 0.8221], ["Zr", 0.0221, 0.4248, 0.87], ["O", 0.7016, 0.0083, 0.906], ["O", 0.0301, 0.0355, 0.9076], ["O", 0.829, 0.6661, 0.6556], ["Zn", 0.054, 0.0106, 0.6994], ["O", 0.4919, 0.7193, 0.7227], ["O", 0.2833, 0.8559, 0.7111], ["O", 0.7697, 0.8011, 0.903], ["Zr", 0.6581, 0.382, 0.7502], ["Zr", 0.0537, 0.1627, 0.7649], ["O", 0.5208, 0.1734, 0.7699], ["O", 0.9852, 0.1471, 0.7198], ["O", 0.0089, 0.0126, 0.9636], ["Zr", 0.6349, 0.8462, 0.8677], ["O", 0.1959, 0.3674, 0.7501], ["Zn", 0.9808, 0.6592, 0.8305], ["Zn", 0.656, 0.66, 0.9432], ["O", 0.3282, 0.6683, 0.6554], ["O", 0.2973, 0.9467, 0.9075], ["Zr", 0.8299, 0.3338, 0.934], ["Zr", 0.2461, 0.8, 0.8717], ["Zr", 0.4883, 0.0047, 0.8011], ["Zr", 0.6747, 0.3768, 0.8328], ["Zr", 0.1613, 0.5006, 0.8041], ["O", 0.8485, 0.6116, 0.7476], ["Zr", 0.1906, 0.0312, 0.9334], ["Zr", 0.4553, 0.3335, 0.6852], ["Zn", 0.977, 0.4485, 0.7385], ["O", 0.8297, 0.1595, 0.9614], ["Zr", 0.3852, 0.4411, 0.8673], ["O", 0.1754, 0.8376, 0.6539], ["Zn", 0.4853, 0.6587, 0.6786], ["O", 0.1646, 0.3286, 0.6561], ["O", 0.5102, 0.0166, 0.6565], ["O", 0.6713, 0.1906, 0.8175], ["O", 0.8377, 0.9441, 0.8443], ["O", 0.7872, 0.3201, 0.7253], ["O", 0.1675, 0.6495, 0.835], ["O", 0.6883, 0.8435, 0.9619], ["O", 0.3327, 0.2141, 0.9087], ["O", 0.8279, 0.6667, 0.9607], ["O", 0.4509, 0.8496, 0.8828], ["Zn", 0.7971, 0.9771, 0.6777], ["O", 0.6482, 0.8149, 0.6555], ["O", 0.3433, 0.1733, 0.9647], ["O", 0.9985, 0.7854, 0.7966], ["O", 0.8651, 0.4715, 0.8984], ["O", 0.1699, 0.3402, 0.9636], ["O", 0.3765, 0.4658, 0.703], ["O", 0.0173, 0.6932, 0.7067], ["O", 0.1991, 0.4194, 0.8471], ["O", 0.6663, 0.0082, 0.7099], ["O", 0.5484, 0.9204, 0.7668], ["O", 0.6037, 0.9366, 0.8289], ["Zr", 0.1589, 0.6648, 0.6802], ["O", 0.2552, 0.1893, 0.7082], ["Zr", 0.8188, 0.6633, 0.6998], ["Zr", 0.8517, 0.998, 0.9326], ["O", 0.6509, 0.3212, 0.6569], ["O", 0.608, 0.2153, 0.9144], ["O", 0.4941, 0.1739, 0.7086], ["O", 0.6385, 0.6868, 0.7656], ["O", 0.3375, 0.4755, 0.9083], ["Zr", 0.5012, 0.3296, 0.9334], ["Zn", 0.9748, 0.9412, 0.8697], ["Zn", 0.7906, 0.6777, 0.786], ["O", 0.8981, 0.2138, 0.8589], ["O", 0.0043, 0.5163, 0.6543], ["O", 0.5249, 0.6416, 0.8577], ["O", 0.4865, 0.3402, 0.8485], ["O", 0.1681, 0.8694, 0.9623], ["O", 0.1224, 0.4982, 0.708], ["Zr", 0.4226, 0.5357, 0.7505], ["O", 0.7729, 0.5933, 0.8495], ["O", 0.904, 0.4486, 0.8362], ["O", 0.2103, 0.1368, 0.7852], ["Zr", 0.5088, 0.0011, 0.9188], ["Zr", 0.2002, 0.4967, 0.934], ["Zr", 0.0841, 0.7673, 0.7518], ["O", 0.4994, 0.9949, 0.9627], ["O", 0.3415, 0.1655, 0.6543], ["O", 0.3276, 0.6585, 0.9622], ["O", 0.6179, 0.507, 0.9077]]}, "definitions": "The barrier for holes is the channel's valence edge less the insulator's, and that for electrons is the insulator's conduction edge less the channel's. By our own rule, the glass's valence edge passes over one filled level for every 20 anions, which in oxides usually puts it 0.2 to 0.7 eV under the highest, and with nitrogen can put it further. Its conduction edge passes over up to as many empty levels that are spread over fewer than ten atoms.", "run_times": ["r²SCAN and HSE06 on the channel's crystal (8 atoms): 8 s on 16 vCPUs (Intel Xeon).", "melt, quench and vibrations of the glass with PET-MAD, 6 runs (108 atoms): 2,171 to 2,923 s each on 4 vCPUs (AMD EPYC).", "r²SCAN relaxation of the glass in the DFT code, 6 runs (108 atoms): 255 to 839 s each on 16 vCPUs (Intel Xeon).", "levels of the glass in the DFT code, once with HSE06 and twice with dielectric-dependent PBE0, 6 runs (108 atoms): 360 to 700 s each on 16 vCPUs (Intel Xeon).", "melt and quench of the insulator on the channel with PET-MAD, 10 runs (280 atoms): 532 to 2,054 s each on 16 vCPUs (AMD EPYC, Intel Xeon).", "r²SCAN relaxation of the stack in the DFT code, 10 runs (376 atoms): 250 to 514 s each on 16 vCPUs (Intel Xeon)."]}